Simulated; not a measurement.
{"step": "CH3C(CH)CH3* → CH3CCH3* + CH*", "face": "tetragonal MoSi₂(110)", "about": "Part of a network of reactions for the thermal atomic layer deposition of MoSi2 on itself. The slab was cut from the crystal at rev-vdW-DF2's lattice (a = 3.215, c = 7.867 Å), and is 6.8 Å thick, with its lowest 50% of atoms held and Mo and Si outermost. In rev-vdW-DF2 its surface energy is 8% above that of the lowest face that was tried, (112), at chemical potentials midway between those of the film's equilibria with its two neighbouring solids. In rev-vdW-DF2's tests of this slab with Cl, CO and an adatom, a finer k-mesh than the energies' moved an energy of adsorption by up to 0.005 eV (0.2%), a wider cell (where the site was the same) by 0.007 eV (0.3%), and more held layers by 0.04 eV (2.1%), where the percentages are of those energies' mean size. The film is taken to be this form of the crystal, though it may grow in another, or be amorphous.", "method": "Plane-wave PAW DFT in our DFT code. rev-vdW-DF2 made the structures and vibrations, from starts that learned potentials proposed, and r²SCAN+rVV10, optB88-vdW and RPBE are single points on those structures. optB88-vdW is close kin to rev-vdW-DF2, so their agreement shows little, and RPBE has no dispersion, so it binds large fragments too weakly. A star marks what is adsorbed. Each fragment is alone in its cell on a clean face, where a film that grows is crowded and rough. Energies are electronic, with no zero-point energy unless they say so. The slab is Mo28Si56, with its lowest 42 atoms held, in a cell of 1.25 nm² by 25 Å, with a dipole correction. Its k-mesh is 2×2 shifted for structures and 3×3 for energies, which are extrapolated from a Gaussian smearing of 0.2 eV. Each energy had a search for lower electronic states. rev-vdW-DF2's also tested for a magnet, and the other methods have spin only where it found one. Wavenumbers are with the slab held still, so by the reduced mass the stretch of a bond to one of its atoms is too low, by up to about half where that atom is much the lighter. Reactants and products are each at their lowest found, and apart, from runs that aren't among those timed here. Atoms count as bonded within 1.22 times the sum of their covalent radii plus 0.1 Å, and hollows of different stacking aren't told apart.", "search": "The learned potential PET-MAD began 18 scans and 40 guesses with the bonds half made, and refined the lowest, which it also tried at 24 other places. Another learned potential climbed from 32 copies of the lowest tops. DFT tried 2 of the lowest paths, and a lower one may exist. Moves between sites and conformers are taken to be faster than the step. One calculator jumped between all these structures, which is the likely cause of any warning on its trajectory's energy.", "known_errors": ["Against 15 barriers of small molecules on Ru, Rh, Ir and NiAl, derived from measurements (three are those of functionals that match molecular beams, one of them RPBE), the mean absolute error was 0.41 eV (46% of the mean size) in rev-vdW-DF2, 0.50 (55%) in r²SCAN+rVV10, 0.35 (39%) in optB88-vdW and 0.16 (18%) in RPBE. On average rev-vdW-DF2 put the 7 from the gas 0.56 eV (77%) too low, the 5 splittings on the surface 0.29 eV (31%) too low and the 3 recombinations 0.28 eV (22%) too high. In rev-vdW-DF2, 29 differences between them of over 0.2 eV (0.87 on average) were 58% off, and 86% had the right sign. So rev-vdW-DF2 missed our pass mark (0.2 eV and 25%, with differences under 50% off and 85% right in sign). RPBE met it. Trends between faces are barely tested. No measured case had a halogen, a precursor or a large ligand, or was on Mo or a silicide.", "A random 162 steps were searched again on PET-MAD alone, about three times as hard and from another seed. In rev-vdW-DF2 its top was over 0.1 eV lower (about 14% of a typical barrier) in 24, and that much higher in 11. Only 10 of the lower ones were converged saddles that lead to the products, and those were at most 0.5 eV lower.", "As a test of the program alone, VASP made r²SCAN+rVV10 single points on the same structures for 1099 steps of smaller fragments without spin. Its barriers differed from our DFT code's by a mean 0.004 eV (0.6% of their mean size), and by at most 0.03."], "outcome": "The top is a saddle that was converged on DFT's forces, with a negative curvature along its mode. DFT relaxations from its two sides gave the structures before and after it. Those could stop at 0.05 eV/Å, so either may be a shelf and no true minimum.", "top_above_the_reactants_eV": {"rev-vdW-DF2": 0.66, "r²SCAN+rVV10": 0.67, "optB88-vdW": 0.64, "RPBE": 0.56, "range": "0.11 eV, 17% of their mean size (0.03 eV without RPBE)"}, "reaction_energy_eV": {"rev-vdW-DF2": -0.47, "r²SCAN+rVV10": -0.69, "optB88-vdW": -0.45, "RPBE": -0.36, "range": "0.33 eV, 67% of their mean size (0.24 eV without RPBE)", "signs": "agree"}, "rates": {"about": "By transition-state theory, at kT/h over the highest in free energy of the top and the two sides, with no tunnelling, diffusion or count of equivalent paths. Where two fragments meet, a constant is per site, and is to be multiplied by both coverages. The adsorbate's atoms vibrate harmonically on a rigid slab, with imaginary modes and those under 50 cm⁻¹ raised to that, which understates the entropy of what is loosely bound.", "°C": [200, 300, 400], "forward": {"rev-vdW-DF2_zero_point_change_to_the_top_eV": -0.06, "rev-vdW-DF2_prefactor_over_the_top_at_300_°C_per_s": "4.9e+13", "log10_rate_constant_per_s": {"rev-vdW-DF2": [7.3, 8.5, 9.3], "r²SCAN+rVV10": [7.2, 8.4, 9.2], "optB88-vdW": [7.5, 8.6, 9.5], "RPBE": [8.3, 9.3, 10.0], "range": [1.1, 0.9, 0.8], "range_without_RPBE": [0.3, 0.2, 0.3]}}, "backward": {"rev-vdW-DF2_zero_point_change_to_the_top_eV": 0.0, "rev-vdW-DF2_prefactor_over_the_top_at_300_°C_per_s": "1.2e+13", "log10_rate_constant_per_s": {"rev-vdW-DF2": [1.0, 3.1, 4.6], "r²SCAN+rVV10": [-1.5, 1.1, 2.9], "optB88-vdW": [1.4, 3.5, 4.9], "RPBE": [3.1, 4.9, 6.2], "range": [4.6, 3.8, 3.3], "range_without_RPBE": [2.9, 2.4, 2.0]}}}, "in_rev-vdW-DF2": {"apart": {"CH3C(CH)CH3*": "C to 1 Mo and 1 Si; C to 1 Si; H to 1 Mo", "CH3CCH3*": "H to 1 Mo (×2); C to 2 Si", "CH*": "C to 2 Mo and 2 Si"}, "along_the_path": {"before": {"eV_against_the_top_on_the_structures_mesh": -0.29, "parting_C1–C3_Å": 1.54, "bonded": "C to 1 Mo and 2 Si; C to 1 Mo"}, "top": {"eV_against_the_top_on_the_structures_mesh": 0.0, "parting_C1–C3_Å": 2.15, "bonded": "C to 1 Mo and 2 Si; C to 1 Mo"}, "after": {"eV_against_the_top_on_the_structures_mesh": -0.07, "parting_C1–C3_Å": 2.84, "bonded": "C to 2 Mo and 2 Si; C to 1 Mo"}}, "at_the_top": {"bonds_to_the_slab_Å": {"C1–Si(s)": [1.9, 1.9], "C1–Mo(s)": [2.36], "C3–Mo(s)": [2.1]}, "own_bonds_Å": {"C3–C4": 1.5, "C3–C8": 1.5}, "bader_charge_e": -1.66, "bader_charges_e": {"C1": -1.54, "C3": -0.25, "C4": 0.01, "C8": 0.01}, "work_function_eV": {"clean": 4.45, "with_it": 4.01}, "d_band_centre_of_the_bonded_atoms_when_clean_eV": -0.11, "largest_move_of_a_slab_atom_Å": 0.13, "wavenumbers_cm-1": "139i 67 130 159 171 180 270 295 367 515 526 592 785 851 852 883 968 1003 1117 1136 1320 1333 1384 1403 1415 1440 2883 2885 2931 2935 2974 2975 3023", "structure_Å": "C1 0.00 0.00 1.25; H2 0.05 0.26 2.32; C3 -0.37 -1.92 2.13; C4 -1.61 -1.75 2.97; H5 -2.39 -1.15 2.48; H6 -1.40 -1.32 3.96; H7 -2.04 -2.76 3.13; C8 0.83 -2.22 2.97; H9 0.84 -3.31 3.17; H10 0.81 -1.71 3.95; H11 1.79 -1.99 2.47; Si(s) 1.43 0.03 0.00; Si(s) -1.32 0.56 0.00; Mo(s) -0.38 -1.98 0.02"}}, "run_times": ["a search for a fragment's poses with the learned potential PET-MAD (95 atoms): 772 s on 16 vCPUs (Intel Xeon).", "a search for a step's saddles with the learned potential PET-MAD (95 atoms): 840 s on 16 vCPUs (Intel Xeon).", "rev-vdW-DF2 search for a saddle and its ends in our DFT code, with the learned potential PET-MAD choosing the steps (95 atoms): 585 s on 16 vCPUs (Intel Xeon).", "rev-vdW-DF2 relaxation of a slab in our DFT code (84 atoms): 23 s on 16 vCPUs (AMD EPYC).", "rev-vdW-DF2 single point on a slab in our DFT code, with a search for lower electronic states, 3 runs (84 to 95 atoms): 23 to 909 s each on 16 vCPUs (AMD EPYC, Intel Xeon).", "r²SCAN+rVV10 single point on a slab in our DFT code, with a search for lower electronic states, 2 runs (84 to 95 atoms): 89 to 162 s each on 16 vCPUs (AMD EPYC).", "optB88-vdW single point on a slab in our DFT code, with a search for lower electronic states, 2 runs (84 to 95 atoms): 34 to 102 s each on 16 vCPUs (AMD EPYC, Intel Xeon).", "RPBE single point on a slab in our DFT code, with a search for lower electronic states, 2 runs (84 to 95 atoms): 37 to 77 s each on 16 vCPUs (AMD EPYC, Intel Xeon).", "searches for saddles and their ends with a learned potential, and not DFT (95 atoms): 25 s on one shared H100.", "rev-vdW-DF2 force constants of an adsorbate by finite differences in our DFT code, 2 runs (95 atoms): 429 to 1,308 s each on 16 vCPUs (AMD EPYC, Intel Xeon)."]}